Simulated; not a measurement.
{"formula": "TlCrO4F", "space_group": "C2/m", "property": "Bader charges", "method": {"name": "r²SCAN, with Bader's analysis of the density", "program": "our DFT code", "known_error": "In our tests on over 100 crystals, our DFT code's and VASP's mean charges of an element differed by 0.01 e in the median, and by about 0.3 e at most, in perchlorates, where our DFT code's match a calculation with all the electrons."}, "notes": ["A Bader charge is not an oxidation state: in a salt it's usually smaller, and in an alloy it also counts how the atoms share the space.", "Our own script averages the atoms' charges, and gives any maximum of the density on a bond between two like atoms of a non-metal or metalloid to those atoms.", "The values leave out spin–orbit coupling.", "The remaining notes are on the crystal's structure and ground state.", "The gap in r²SCAN is typically 20 to 30% too narrow, by our tests."], "values": {"mean_charges_e": {"Tl": 1.89, "Cr": 2.23, "O": -0.86, "F": -0.66}, "mean_basin_volumes_Å3": {"Tl": 15.5, "Cr": 7.4, "O": 17.9, "F": 16.9}}, "structure": {"cell": {"a": 8.56, "b": 7.032, "c": 8.793, "beta": 119.84}, "sites": [["Tl", "4i", 0.1705, 0, 0.2175], ["Cr", "4i", 0.3412, 0, 0.6788], ["O", "4i", 0.178, 0, 0.472], ["O", "4i", 0.4677, 0, 0.3188], ["O", "8j", 0.1759, 0.3121, 0.2202], ["F", "4i", 0.1248, 0, 0.9492]], "relaxed_in": "r²SCAN", "starting_structure": "a calculated one from the Alexandria database"}, "ground_state": {"method": "r²SCAN", "program": "our DFT code", "energy_above_hull_meV_per_atom": 39, "magnetic_order": "none"}, "notes_on_the_results": {"notes": ["The basins leave out 3% of the cell, where the density is under 0.001 electrons per bohr³."]}, "run_times": {"this_property": ["Our DFT code, r²SCAN single point with Bader charges (14 atoms, 180 k-points): 42 s on 4 vCPUs (Intel Xeon)."]}}